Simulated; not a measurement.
{"formula": "RhI3", "space_group": "R-3", "property": "refractive index and optical absorption", "method": {"name": "r²SCAN with spin–orbit coupling, by independent particles, with the shift that would give HSE06's gap without the coupling, and without excitons, local fields or phonons", "program": "dft", "known_error": "In our tests it missed 15 measured gaps of compounds of Tl, Pb or Bi by 0.4 eV on average, mostly too low, and eight refractive indices were 4% too high."}, "notes": ["Each transition is smeared by 0.1 eV, which limits how well an onset is placed.", "Local fields would lower the index and the absorption most for light polarised perpendicular to its layers. In our tests on four layered semiconductors, that index less the one within the layers was 0.2 to 0.6 too high, so a large birefringence may be half the real one, and a small one many times too small or of the wrong sign.", "The onsets share the error of HSE06's gap. In our tests on 13 compounds of Ru, Rh or Os without moments, to which it gave under 2.3 eV, HSE06's gap was always wider than the measured one, by 0.35 eV on average.", "The remaining notes are on the crystal's structure and ground state.", "In our tests on compounds of Rh, Ir, Pd, Pt or Au with oxygen or a halogen, the gap in r²SCAN+rVV10 was typically 30 to 50% narrower than HSE06's, which may itself be too wide.", "With spin–orbit coupling a gap in r²SCAN+rVV10 is usually too narrow, so it needn't be nearer the real one than the gap without."], "caution": "Some of these results are doubtful; see the notes after them.", "values": {"refractive_index_at_long_wavelengths": 2.9, "electronic_permittivity": 8.42, "refractive_index_at_589_nm": 3.96, "refractive_index_at_589_nm_by_polarisation": {"across c": 4.09, "along c": 3.69}, "birefringence_at_long_wavelengths": 0.2, "birefringence_at_589_nm": 0.402, "abbe_number": null, "onset_of_direct_absorption_at_1_per_μm_eV": 1.97, "onset_above_band_gap_eV": 0.14, "onset_of_direct_absorption_at_10_per_μm_eV": 2.11, "direct_absorption_at_589_nm_per_μm": 9.6, "efficiency_of_an_ideal_solar_cell_0.5_μm_thick_by_direct_absorption_percent": 21.4}, "structure": {"cell": {"a": 6.802, "c": 19.453}, "sites": [["Rh", "6c", 0, 0, 0.166], ["I", "18f", 0.0024, 0.3531, 0.4225]], "relaxed_in": "r²SCAN+rVV10", "starting_structure": "a calculated one from the Alexandria database"}, "ground_state": {"method": "r²SCAN+rVV10", "program": "dft", "energy_above_hull_meV_per_atom": 0, "magnetic_order": "none"}, "notes_on_the_results": {"notes": ["Every transition is moved up by 0.79 eV, which without the coupling would make the least direct gap 2.14 eV, as in HSE06. The coupling narrows r²SCAN's least direct gap by 0.17 eV, to 1.19 eV, which the shift makes 1.97 eV. It narrows r²SCAN's band gap by 0.18 eV, and the same change turns the 2.01 eV in HSE06 into 1.83 eV.", "Up to 9 eV, the mean ε₂, smoothed by 0.1 eV, has peaks of 12 at 2.7 eV and 3.5 at 6.0 eV.", "Light of 589 nm lies above the direct gap, so the index there is the real part of a complex one, which we haven't tested and which can change fast with the wavelength. The mean index rises by 0.1154 from 656 to 486 nm, for an Abbe number of 25.7, which doesn't count, since the crystal absorbs at or near those wavelengths.", "Sunlight (AM1.5G) offers 18.8 mA/cm² above the band gap of 1.83 eV, of which a film 500 nm thick on a mirror, with no reflection at its front, absorbs 15.2 by direct transitions. With only the radiative loss of a perfect absorber with that gap, a film's efficiency would be 21.4%.", "Without the coupling, by the same functional and shift, absorption would reach 1 per μm at 2.14 eV, which is 0.13 eV above its band gap of 2.01 eV; the index at 589 nm would be 3.75; a film's efficiency would be 18.3%.", "HSE06's own gap with the coupling is 1.57 eV, where this spectrum takes 1.83."]}, "run_times": {"this_property": ["r²SCAN single point, 2 runs (8 atoms): 8 s (50 k-points) and 40 s (196 k-points) on 4 vCPUs (Intel Xeon).", "r²SCAN single point with band energies, 2 runs (8 atoms, 50 k-points): 15 s (bands at 26 k-points) and 16 s (bands at 41 k-points) on 4 vCPUs (Intel Xeon).", "HSE06 single point with band energies (8 atoms, 4×4×4 k-mesh, bands at 1 k-point): 33 s on 16 vCPUs (Intel Xeon).", "r²SCAN+SOC single point with band energies (8 atoms, 50 k-points, with a search for the band edges over many further k-points): 13 s on 16 vCPUs (Intel Xeon).", "r²SCAN+SOC single point with independent-particle optics (8 atoms, 81 k-points, 2,187-point k-mesh for the optics, 248 bands): 11 min on 16 vCPUs (Intel Xeon).", "r²SCAN single point with independent-particle optics (8 atoms, 81 k-points, 2,187-point k-mesh for the optics, 124 bands): 1.8 min on 16 vCPUs (Intel Xeon).", "r²SCAN single point with independent-particle optics (8 atoms, 4×4×4 k-mesh, 124 bands, k·p interpolation between the k-points): 77 s on 4 vCPUs (Intel Xeon).", "Together these used 3.7 vCPU-hours."]}}